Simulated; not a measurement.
{"material": "amorphous SiO₂/largely crystalline HfO₂ with an oxide layer of 50% In and 50% U", "family": "dipole layers between amorphous silica and largely crystalline hafnia", "design": {"dopant": "U", "codopant": "In", "share": 50}, "added_cations_1e14_per_cm2": {"In": 3.63, "U": 3.63}, "method": "Learned potentials made this structure. NEP89 quenched the two films, and PET-MAD relaxed them, and then, with every mass set to 25 u, melted the middle of the stack at 5000 K, held it at 3200 K for 4.5 ps, cooled it to 1400 K in 9 ps and then to 100 K, and relaxed it. r²SCAN at 500 eV (PAW, Γ point, dipole correction) then relaxed it for up to 12 steps, towards 0.12 eV/Å. Atoms tagged 0 stayed where the potentials put them, and those tagged 2 moved as one body. The undoped stacks' and crystalline oxides' values were calculated beforehand in the DFT code, with the same PAW files. A threshold shift is the vacuum step of a blank, which is the same stack with a layer of HfO₂, less this stack's.", "check_against_measurements": "This method missed its check: for six elements, differences between mean shifts were 0.32 V off, where 0.25 was allowed and predicting no change gives 0.44. That supports a large change's direction, and not its size. The other quantities are unchecked. No measured shift was compared for In. No measured shift was compared for U.", "limits": "There is no silicon channel, gate metal or fixed charge, and the layer was put at the interface by hand. The potentials have no explicit long-range electrostatics. PET-MAD's energies favour large dipoles more than r²SCAN's do, so it probably exaggerates differences between layers. The slab's free faces can set its gap. The melt's height is fixed by an assumed volume for each oxide, which the added thickness mostly repeats.", "note": "This is one small glass. Its step scatters from glass to glass by 0.6 to 1.2 V, depending on the layer, so only the mean of many is a prediction. A state's shares are as the DFT code divides it among the atoms, and another division would give other shares.", "zero_of_the_shifts": "The blank only adds HfO₂ to HfO₂, which should shift nothing, yet its vacuum step lies 0.26 ± 0.05 V from that of the stack with no layer, for an unknown cause. So the zero of these shifts is unsure by about that much, and those from the blank were mostly more negative than the measured ones. This layer's mean shift is negative from the blank and positive from the stack with no layer, so the calculation doesn't show which way it moves a threshold.", "threshold_shift_of_all_cells_V": {"mean": -0.14, "standard_error": 0.062, "cells": 125, "mean_from_the_stack_with_no_layer": 0.115}, "r2SCAN": {"vacuum_step_hafnia_less_silica_eV": -1.349, "slab_gap_eV": 1.295, "highest_filled_state_shares": {"O": 0.96, "Si": 0.0, "Hf": 0.04, "U": 0.0, "In": 0.0}, "lowest_empty_state_shares": {"O": 0.11, "Si": 0.0, "Hf": 0.01, "U": 0.88, "In": 0.0}, "threshold_shift_V": 0.351, "largest_force_left_eV_per_angstrom": 0.103, "dopants": {"In": {"effective_coordination_number": 4.86, "oxygen_bond_angstrom": 2.124, "share_of_its_oxygens_on_Si": 0.53, "share_of_its_oxygens_on_Hf": 0.47}, "U": {"effective_coordination_number": 4.24, "oxygen_bond_angstrom": 2.001, "share_of_its_oxygens_on_Si": 0.14, "share_of_its_oxygens_on_Hf": 0.67}}, "Si_O_Si_bridges": 43, "oxygens_on_one_Si": 10, "O_O_bonds": 0}, "structure_from_the_learned_potentials": {"cell_angstrom": [10.5, 10.5, 30.0], "elements": "O O Si Si Si Si O Si O O O Si O O O O O O O O Si Si Si Si O O O O O O O Si O O O O O O Si O Si O O O Si Si Si Si O O Si Si Si O O O Si O O O O O O Si Si Si O O O O O O Hf O O O Hf O Hf O O Hf Hf O Hf O O O O Hf O Hf Hf O O O O O O O O O O O O O O O O Hf O O Hf Hf O Hf O O O O Hf Hf Hf O Hf Hf Hf Hf O O O O O O Hf O O O O Hf Hf O O Hf U O O O O O O In In U U O O O O O O O O U O O In O O In", "tags": "01000011111001110101001001000010001001101101101111101111101100010011000011211122222122212221112211222121211111121222211212121221121122211211212111111111111111111111111111", "positions_angstrom": [[1.488, 1.186, 7.137], [3.849, 1.357, 10.398], [5.208, 3.607, 6.481], [2.001, 6.512, 8.702], [0.108, 1.765, 7.832], [2.524, 10.424, 6.911], [7.894, 1.012, 13.376], [8.425, 1.203, 11.884], [3.816, 0.023, 13.064], [4.534, 4.053, 12.818], [10.043, 0.872, 11.94], [10.142, 4.735, 8.131], [2.964, 9.984, 8.43], [10.174, 9.689, 9.963], [4.297, 9.564, 10.554], [2.818, 9.637, 16.304], [0.076, 7.246, 5.338], [6.923, 6.937, 14.74], [6.92, 10.474, 6.35], [6.335, 8.963, 13.146], [5.449, 0.636, 6.684], [6.545, 5.991, 6.623], [4.372, 5.404, 11.915], [3.738, 6.014, 6.346], [5.057, 3.62, 8.098], [4.666, 7.68, 17.168], [7.717, 6.801, 5.867], [5.443, 2.107, 6.004], [2.614, 6.814, 5.513], [1.752, 9.341, 5.979], [2.255, 7.227, 10.094], [5.653, 4.68, 9.161], [9.348, 0.839, 7.322], [1.266, 7.563, 7.706], [8.512, 7.93, 10.823], [9.539, 5.99, 7.311], [3.376, 6.123, 7.931], [5.455, 6.5, 12.465], [8.221, 4.134, 10.634], [9.103, 8.836, 6.452], [5.771, 7.572, 13.658], [0.335, 1.63, 9.451], [10.342, 3.314, 7.351], [7.83, 0.104, 10.84], [4.642, 3.602, 14.382], [9.23, 7.217, 6.267], [3.434, 0.142, 11.499], [8.519, 7.33, 14.861], [4.604, 5.195, 10.306], [9.2, 4.373, 9.382], [0.432, 0.469, 10.606], [4.172, 0.146, 9.309], [1.792, 6.988, 11.638], [6.747, 3.93, 10.054], [8.365, 5.41, 11.628], [0.24, 6.485, 11.508], [9.187, 6.803, 11.817], [7.96, 9.428, 8.547], [1.843, 0.09, 11.212], [9.13, 7.282, 13.373], [6.523, 4.466, 6.055], [3.907, 4.44, 5.918], [3.986, 0.092, 6.164], [8.574, 9.365, 10.054], [1.427, 7.761, 6.089], [8.323, 10.082, 7.12], [3.283, 3.879, 15.299], [2.83, 5.849, 12.175], [5.176, 6.732, 6.156], [1.083, 5.178, 8.742], [6.45, 5.825, 8.273], [5.37, 0.556, 8.303], [8.969, 2.458, 18.016], [5.814, 5.565, 20.516], [7.493, 4.453, 22.84], [0.193, 3.308, 17.002], [5.806, 1.763, 19.413], [4.376, 5.088, 17.816], [7.494, 8.234, 24.219], [0.498, 6.987, 22.638], [3.993, 4.459, 22.85], [5.744, 5.57, 23.123], [3.992, 8.237, 24.225], [9.29, 5.273, 21.023], [5.744, 0.325, 23.132], [0.493, 4.458, 22.849], [9.243, 1.688, 24.612], [9.226, 0.093, 21.018], [2.242, 1.693, 24.619], [3.993, 2.989, 24.243], [5.744, 1.69, 24.61], [0.568, 0.74, 20.306], [7.657, 4.962, 19.887], [2.319, 0.203, 21.051], [2.244, 9.385, 24.656], [2.243, 4.137, 24.662], [0.01, 9.858, 18.945], [1.648, 8.206, 20.58], [9.24, 4.133, 24.661], [0.496, 9.712, 22.84], [3.986, 1.74, 22.656], [4.412, 7.715, 14.536], [2.242, 6.943, 24.603], [7.063, 5.937, 18.146], [7.492, 1.735, 22.654], [7.699, 3.064, 16.722], [5.462, 4.851, 15.149], [1.57, 1.041, 18.313], [3.764, 9.516, 19.04], [7.531, 9.678, 20.26], [6.052, 10.228, 15.872], [3.981, 6.988, 22.639], [0.852, 9.963, 16.994], [0.495, 8.235, 24.224], [5.745, 9.381, 24.651], [2.243, 0.331, 23.137], [7.493, 9.708, 22.833], [3.802, 6.908, 19.605], [2.264, 3.619, 19.036], [3.992, 9.712, 22.84], [4.59, 9.858, 17.184], [0.493, 2.988, 24.244], [3.878, 4.817, 19.887], [9.244, 6.938, 24.591], [0.489, 4.43, 20.369], [9.243, 5.569, 23.123], [2.243, 5.575, 23.128], [5.706, 7.256, 18.841], [4.678, 3.084, 20.195], [5.746, 4.135, 24.662], [5.944, 0.407, 20.848], [4.59, 1.322, 17.856], [5.742, 6.941, 24.59], [0.495, 1.74, 22.657], [7.493, 2.986, 24.24], [8.555, 7.948, 19.852], [0.731, 10.097, 14.822], [9.242, 9.378, 24.649], [8.44, 2.737, 11.398], [10.497, 5.406, 17.181], [9.245, 0.325, 23.132], [6.519, 9.093, 18.347], [7.492, 6.982, 22.636], [0.0, 7.899, 19.429], [3.56, 8.631, 20.762], [8.793, 8.67, 15.666], [5.665, 8.383, 20.639], [7.786, 0.713, 18.708], [9.039, 6.01, 15.799], [9.216, 4.535, 18.51], [9.688, 3.109, 14.35], [7.175, 4.949, 16.23], [2.65, 8.994, 14.226], [2.351, 2.725, 17.276], [3.586, 6.049, 16.132], [1.86, 8.282, 12.541], [0.598, 5.978, 19.078], [2.19, 6.96, 15.278], [7.385, 3.077, 19.514], [9.649, 0.764, 16.69], [1.995, 1.613, 15.854], [1.921, 5.099, 16.964], [0.417, 7.949, 17.436], [0.048, 1.51, 14.366], [10.357, 2.565, 19.866], [1.51, 1.961, 13.366], [7.858, 10.034, 16.85], [5.26, 2.168, 14.549], [2.248, 5.126, 21.059], [5.929, 0.363, 13.843]]}, "structure_after_r2SCAN": {"cell_angstrom": [10.5, 10.5, 30.0], "elements": "O O Si Si Si Si O Si O O O Si O O O O O O O O Si Si Si Si O O O O O O O Si O O O O O O Si O Si O O O Si Si Si Si O O Si Si Si O O O Si O O O O O O Si Si Si O O O O O O Hf O O O Hf O Hf O O Hf Hf O Hf O O O O Hf O Hf Hf O O O O O O O O O O O O O O O O Hf O O Hf Hf O Hf O O O O Hf Hf Hf O Hf Hf Hf Hf O O O O O O Hf O O O O Hf Hf O O Hf U O O O O O O In In U U O O O O O O O O U O O In O O In", "tags": "01000011111001110101001001000010001001101101101111101111101100010011000011211122222122212221112211222121211111121222211212121221121122211211212111111111111111111111111111", "positions_angstrom": [[1.488, 1.186, 7.137], [3.832, 1.379, 10.375], [5.208, 3.607, 6.481], [2.001, 6.512, 8.702], [0.108, 1.765, 7.832], [2.524, 10.424, 6.911], [7.847, 1.079, 13.336], [8.403, 1.206, 11.846], [3.758, 0.09, 13.039], [4.574, 4.099, 12.689], [10.024, 0.882, 11.928], [10.142, 4.735, 8.131], [2.964, 9.984, 8.43], [10.168, 9.684, 9.966], [4.275, 9.586, 10.574], [2.637, 9.699, 16.182], [0.076, 7.246, 5.338], [6.935, 7.107, 14.632], [6.92, 10.474, 6.35], [6.262, 9.06, 13.014], [5.449, 0.636, 6.684], [6.545, 5.991, 6.623], [4.38, 5.468, 11.834], [3.738, 6.014, 6.346], [5.057, 3.62, 8.098], [4.507, 7.856, 16.989], [7.717, 6.801, 5.867], [5.443, 2.107, 6.004], [2.614, 6.814, 5.513], [1.752, 9.341, 5.979], [2.252, 7.24, 10.087], [5.653, 4.68, 9.161], [9.348, 0.839, 7.322], [1.266, 7.563, 7.706], [8.51, 7.872, 10.712], [9.539, 5.99, 7.311], [3.376, 6.123, 7.931], [5.488, 6.548, 12.362], [8.218, 4.148, 10.632], [9.103, 8.836, 6.452], [5.751, 7.656, 13.526], [0.318, 1.642, 9.452], [10.342, 3.314, 7.351], [7.83, 0.064, 10.845], [4.624, 3.699, 14.258], [9.23, 7.217, 6.267], [3.395, 0.186, 11.468], [8.543, 7.492, 14.73], [4.568, 5.242, 10.24], [9.182, 4.407, 9.38], [0.409, 0.475, 10.588], [4.172, 0.146, 9.309], [1.767, 6.988, 11.611], [6.723, 3.963, 10.101], [8.369, 5.401, 11.662], [0.238, 6.432, 11.476], [9.191, 6.804, 11.749], [7.96, 9.428, 8.547], [1.812, 0.097, 11.202], [9.127, 7.46, 13.238], [6.523, 4.466, 6.055], [3.907, 4.44, 5.918], [3.986, 0.092, 6.164], [8.574, 9.345, 10.034], [1.427, 7.761, 6.089], [8.323, 10.082, 7.12], [3.246, 4.025, 15.128], [2.851, 5.908, 12.178], [5.176, 6.732, 6.156], [1.083, 5.178, 8.742], [6.45, 5.825, 8.273], [5.37, 0.556, 8.303], [8.928, 2.638, 17.72], [5.791, 5.792, 20.249], [7.402, 4.707, 22.569], [0.25, 3.399, 16.783], [5.792, 1.952, 19.142], [4.434, 5.307, 17.71], [7.402, 8.488, 23.948], [0.407, 7.242, 22.367], [3.902, 4.713, 22.579], [5.653, 5.824, 22.853], [3.9, 8.491, 23.954], [9.242, 5.423, 20.744], [5.652, 0.58, 22.861], [0.402, 4.712, 22.579], [9.152, 1.942, 24.341], [9.134, 0.252, 20.745], [2.151, 1.947, 24.348], [3.902, 3.243, 23.972], [5.652, 1.944, 24.339], [0.468, 0.795, 19.939], [7.634, 5.184, 19.55], [2.22, 0.399, 20.767], [2.152, 9.639, 24.385], [2.152, 4.392, 24.392], [-0.196, 9.812, 18.689], [1.556, 8.417, 20.334], [9.148, 4.388, 24.39], [0.405, 9.966, 22.569], [3.894, 1.994, 22.386], [4.35, 7.719, 14.375], [2.15, 7.197, 24.332], [7.008, 6.168, 17.846], [7.4, 1.99, 22.383], [7.691, 3.179, 16.372], [5.431, 4.965, 15.022], [1.388, 1.005, 17.991], [3.724, 9.713, 18.838], [7.44, 9.836, 20.034], [5.921, 10.307, 15.687], [3.89, 7.242, 22.368], [0.602, 9.912, 16.744], [0.404, 8.489, 23.953], [5.654, 9.635, 24.38], [2.152, 0.585, 22.866], [7.402, 9.962, 22.562], [3.692, 7.081, 19.435], [2.302, 3.609, 18.886], [3.9, 9.966, 22.569], [4.429, 10.024, 16.979], [0.402, 3.242, 23.973], [3.861, 4.957, 19.717], [9.153, 7.192, 24.32], [0.444, 4.47, 20.247], [9.152, 5.823, 22.852], [2.152, 5.829, 22.857], [5.612, 7.396, 18.614], [4.754, 3.283, 20.019], [5.655, 4.389, 24.391], [5.878, 0.604, 20.58], [4.45, 1.512, 17.653], [5.65, 7.195, 24.319], [0.404, 1.994, 22.386], [7.402, 3.24, 23.969], [8.392, 8.022, 19.703], [0.68, 10.231, 14.634], [9.151, 9.633, 24.378], [8.443, 2.72, 11.327], [10.58, 5.686, 17.002], [9.154, 0.579, 22.862], [6.426, 9.242, 18.138], [7.4, 7.236, 22.365], [-0.145, 7.899, 19.351], [3.482, 8.824, 20.544], [8.858, 8.817, 15.584], [5.538, 8.576, 20.432], [7.688, 0.901, 18.46], [9.088, 6.157, 15.584], [9.152, 4.754, 18.126], [9.75, 3.298, 14.075], [7.235, 5.104, 15.996], [2.562, 9.067, 14.129], [2.293, 2.797, 17.107], [3.595, 6.143, 15.964], [1.756, 8.294, 12.498], [0.581, 6.025, 18.976], [2.087, 7.069, 15.262], [7.349, 3.304, 19.163], [9.559, 0.887, 16.471], [2.081, 1.764, 15.626], [2.003, 5.181, 16.912], [0.259, 7.826, 17.308], [0.077, 1.695, 14.183], [10.291, 2.663, 19.566], [1.517, 2.143, 13.146], [7.736, 10.198, 16.637], [5.194, 2.253, 14.455], [2.19, 5.236, 20.834], [5.861, 0.47, 13.689]]}, "run_times": ["melt and quench of 2 cells with the learned potential PET-MAD, 64 runs (170 atoms): 2,720 to 5,560 s each on 4 vCPUs (AMD EPYC, Intel Xeon).", "r²SCAN relaxation, 128 runs (170 atoms): 458 to 3,159 s each on 16 vCPUs (AMD EPYC, Intel Xeon).", "HSE06 single point, 4 runs (170 atoms): 828 to 1,350 s each on 16 vCPUs (AMD EPYC, Intel Xeon)."]}